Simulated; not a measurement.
{"material": "Tl(0001) on Mo₂N(001) (anti-anatase structure)", "family": "metal films on conducting carbides and nitrides", "design": {"metal": "Tl(0001)", "substrate": "Mo2N(001)"}, "interface": "Tl(0001) on Mo₂N(001) (anti-anatase structure)", "metal_structure": "hcp", "model": "A clean film on a clean face, at 0 K. It is strained to a common cell with at least six of its atoms to a layer, and never to a smaller one or a multiple of that, even where the two lattices match, so it usually meets the face at many different sites. The work of adhesion is the work to part them, or twice the metal's surface energy if that is less. The contact angle follows from it by the Young–Dupré equation.", "method": "r²SCAN+rVV10 with PAW at 450 eV, in the DFT code. The learned potential PET-MAD searched for the face's reconstruction and the film's placing, and DFT relaxed the lowest that it found, with the ceramic's lower half held and the film's outer layers rigid. There is no dipole correction. Each material's crystal and surface energy, and an insulator's band edges, were calculated once beforehand, and aren't among this design's timed runs.", "check_against_measurements": {"summary": "The work of adhesion was compared with published wetting, mostly read at second hand (Samsonov 1980, Xiao 1996, Nicholas 1998, Frage 2002, and others). Nearly all is of liquid drops, whose works were divided by 0.78, the median ratio of the liquids' measured tensions to the calculated surface energies. Only six pairs on these crystals were scored, too few for a verdict. Changes between Ag, Cu, Co and Ni on TiN were 0.89 J/m² off, against 1.68 for predicting none. The one change of substrate was 2.7 J/m² off, against a single doubtful angle for Co on ZrN, so the least change is supported only for a change of metal. On TiN and TiC, Ag, Cu, Co and Sn came out 0.5 to 1.2 J/m² too high. Pairs that reacted in the laboratory or were disputed were left out, though some are allowed here, such as Co on TiC. The angle was not scored, and the height is unchecked. Those six are all on the rock salt structure. Two that were found later, Cu on Mo₂C and Ag on Ti₂SnC, were missed by 0.1 and 0.2 J/m². The second was calculated to wet fully, so its value is just twice silver's surface energy. The other structures are unchecked, as are films of Sb, Bi and compounds.", "properties": {"work of adhesion": {"bar": "missed, with an error in a change of 1.30 J/m² where at most 0.45 was allowed, on 4 independent changes where 8 were needed", "least_change_taken_as_resolved": "1.5 J/m²"}}}, "work_of_adhesion_J_per_m2": 0.94, "work_to_part_J_per_m2": 1.68, "work_to_part_before_sides_relax_J_per_m2": 1.9, "work_to_part_by_PET_MAD_J_per_m2": 1.21, "given_back_as_sides_relax_J_per_m2": {"film": 0.11, "ceramic": 0.11}, "contact_angle_degrees": 0, "metal_surface_energy_J_per_m2": 0.47, "ceramic_surface_energy_mean_of_both_faces_J_per_m2": 2.3, "first_layer_above_highest_ceramic_atom_angstrom": 2.44, "first_layer_to_nearest_ceramic_atom": {"Tl–Mo": {"least_angstrom": 2.95, "mean_angstrom": 3.2, "film_atoms": 9, "film_atoms_near_the_least": 7, "near_means_within_angstrom": 0.35}, "Tl–N": {"least_angstrom": 2.86, "mean_angstrom": 3.15, "film_atoms": 9, "film_atoms_near_the_least": 6, "near_means_within_angstrom": 0.35}}, "in_the_top_angstrom_of_a_cell_of_the_bare_face": "1 N and 2 Mo", "area_angstrom2": 90.2, "film_principal_strains": [-0.0059, -0.0435], "angle_as_laid_between_film_shortest_in_plane_bond_and_face_shortest_repeat_degrees": 15.9, "k_mesh": [4, 2, 1], "crystals": ["Mo₂N is indexed in I41/amd, with a = 4.248 Å, c = 7.903 Å, as DFT relaxed it. It started from the Crystallography Open Database's entry 1541975, which PET-MAD relaxed first."], "structure_relaxed_by_PET_MAD": {"cell_angstrom": [[4.248, 4.248, 0.0], [-8.495, 12.743, 0.0], [0.0, 0.0, 32.616]], "elements": ["Mo", "Mo", "Mo", "Mo", "Mo", "N", "N", "N", "N", "N", "Mo", "Mo", "Mo", "Mo", "Mo", "Mo", "Mo", "Mo", "Mo", "Mo", "N", "N", "N", "N", "N", "Mo", "Mo", "Mo", "Mo", "Mo", "Mo", "Mo", "Mo", "Mo", "Mo", "N", "N", "N", "N", "N", "Mo", "Mo", "Mo", "Mo", "Mo", "Mo", "Mo", "Mo", "Mo", "Mo", "N", "N", "N", "N", "N", "Mo", "Mo", "Mo", "Mo", "Mo", "Mo", "Mo", "Mo", "Mo", "Mo", "N", "N", "N", "N", "N", "Mo", "Mo", "Mo", "Mo", "Mo", "Mo", "Mo", "Mo", "Mo", "Mo", "N", "N", "N", "N", "N", "Mo", "Mo", "Mo", "Mo", "Mo", "Tl", "Tl", "Tl", "Tl", "Tl", "Tl", "Tl", "Tl", "Tl", "Tl", "Tl", "Tl", "Tl", "Tl", "Tl", "Tl", "Tl", "Tl", "Tl", "Tl", "Tl", "Tl", "Tl", "Tl", "Tl", "Tl", "Tl", "Tl", "Tl", "Tl", "Tl", "Tl", "Tl", "Tl", "Tl", "Tl"], "positions_angstrom": [[-4.236, 8.496, 5.77], [-4.236, 12.744, 5.77], [-8.483, 12.744, 5.77], [0.012, 4.249, 5.77], [0.012, 8.496, 5.77], [-4.248, 10.618, 5.5], [-4.248, 14.866, 5.5], [-0.001, 2.123, 5.5], [-0.001, 6.371, 5.5], [-0.001, 10.618, 5.5], [-2.124, 10.621, 5.861], [-6.372, 10.621, 5.861], [2.124, 2.125, 5.861], [2.124, 6.373, 5.861], [-2.124, 6.373, 5.861], [-2.12, 8.494, 7.546], [-2.12, 12.741, 7.546], [-6.368, 12.741, 7.546], [2.127, 4.246, 7.546], [-2.12, 4.246, 7.546], [-4.248, 8.495, 7.765], [-4.248, 12.742, 7.765], [4.247, 4.247, 7.765], [-0.001, 4.247, 7.765], [-0.001, 8.495, 7.765], [-4.254, 10.619, 7.66], [-4.254, 14.867, 7.66], [-0.006, 2.124, 7.66], [-0.006, 6.371, 7.66], [-0.006, 10.619, 7.66], [-2.124, 10.619, 9.612], [-6.372, 10.619, 9.612], [2.124, 2.124, 9.612], [2.124, 6.372, 9.612], [-2.124, 6.372, 9.612], [-2.124, 8.496, 9.722], [-2.124, 12.743, 9.722], [-6.372, 12.743, 9.722], [2.124, 4.248, 9.722], [-2.124, 4.248, 9.722], [-4.248, 8.496, 9.832], [-4.248, 12.743, 9.832], [0.0, 0.0, 9.832], [-0.0, 4.248, 9.832], [-0.0, 8.496, 9.832], [-4.248, 10.614, 11.497], [-4.246, 14.882, 11.495], [-0.001, 2.115, 11.492], [0.0, 6.381, 11.499], [-4.247, 6.376, 11.493], [-2.128, 10.606, 11.708], [-6.375, 10.605, 11.714], [2.12, 2.11, 11.703], [2.118, 6.358, 11.713], [-2.127, 6.357, 11.71], [-2.123, 8.482, 11.775], [-2.119, 12.734, 11.779], [-6.378, 12.724, 11.776], [2.132, 4.24, 11.778], [-2.127, 4.231, 11.778], [-4.268, 8.485, 13.711], [-4.251, 12.735, 13.74], [4.236, 4.24, 13.69], [-0.017, 4.234, 13.74], [0.001, 8.49, 13.715], [-4.258, 10.616, 13.582], [-4.249, 14.856, 13.572], [-0.011, 2.122, 13.567], [-0.003, 6.361, 13.586], [-4.253, 6.366, 13.566], [-2.124, 10.617, 13.837], [-6.369, 10.565, 13.856], [2.125, 2.093, 13.83], [2.123, 6.346, 13.856], [-2.12, 6.306, 13.841], [-2.138, 8.505, 15.597], [-2.13, 12.743, 15.64], [-6.395, 12.762, 15.61], [2.124, 4.241, 15.607], [-2.137, 4.26, 15.644], [-4.276, 8.451, 15.793], [-4.272, 12.675, 15.848], [-8.518, 12.686, 15.766], [-0.017, 4.195, 15.847], [-0.016, 8.424, 15.796], [-4.183, 10.58, 15.629], [-4.264, 14.781, 15.616], [0.056, 2.092, 15.613], [-0.003, 6.299, 15.631], [0.018, 10.558, 15.611], [-2.889, 15.631, 18.249], [0.195, 16.775, 18.69], [-0.588, 13.28, 18.61], [-5.621, 18.266, 18.256], [-2.138, 19.063, 17.879], [-7.867, 20.652, 18.613], [-4.439, 21.353, 18.683], [-6.101, 27.262, 17.968], [-6.617, 23.627, 17.938], [-1.942, 16.646, 21.422], [-2.83, 13.421, 21.625], [0.468, 14.296, 21.599], [-4.256, 18.981, 21.304], [-5.258, 15.691, 20.828], [-6.635, 21.381, 21.633], [-3.262, 22.363, 21.594], [-9.106, 23.599, 21.012], [-5.856, 24.562, 21.095], [-3.216, 15.365, 24.358], [0.088, 16.308, 24.358], [-0.856, 13.005, 24.358], [-5.576, 17.724, 24.358], [-2.272, 18.668, 24.358], [-7.935, 20.084, 24.358], [-4.632, 21.028, 24.358], [-6.047, 26.692, 24.358], [-6.991, 23.388, 24.358], [-1.8, 16.78, 27.116], [-2.744, 13.477, 27.116], [0.56, 14.421, 27.116], [-4.16, 19.14, 27.116], [-5.104, 15.836, 27.116], [-6.519, 21.5, 27.116], [-3.216, 22.444, 27.116], [-8.879, 23.86, 27.116], [-5.576, 24.804, 27.116]]}, "structure_relaxed_by_DFT": {"cell_angstrom": [[4.248, 4.248, 0.0], [-8.495, 12.743, 0.0], [0.0, 0.0, 32.616]], "elements": ["Mo", "Mo", "Mo", "Mo", "Mo", "N", "N", "N", "N", "N", "Mo", "Mo", "Mo", "Mo", "Mo", "Mo", "Mo", "Mo", "Mo", "Mo", "N", "N", "N", "N", "N", "Mo", "Mo", "Mo", "Mo", "Mo", "Mo", "Mo", "Mo", "Mo", "Mo", "N", "N", "N", "N", "N", "Mo", "Mo", "Mo", "Mo", "Mo", "Mo", "Mo", "Mo", "Mo", "Mo", "N", "N", "N", "N", "N", "Mo", "Mo", "Mo", "Mo", "Mo", "Mo", "Mo", "Mo", "Mo", "Mo", "N", "N", "N", "N", "N", "Mo", "Mo", "Mo", "Mo", "Mo", "Mo", "Mo", "Mo", "Mo", "Mo", "N", "N", "N", "N", "N", "Mo", "Mo", "Mo", "Mo", "Mo", "Tl", "Tl", "Tl", "Tl", "Tl", "Tl", "Tl", "Tl", "Tl", "Tl", "Tl", "Tl", "Tl", "Tl", "Tl", "Tl", "Tl", "Tl", "Tl", "Tl", "Tl", "Tl", "Tl", "Tl", "Tl", "Tl", "Tl", "Tl", "Tl", "Tl", "Tl", "Tl", "Tl", "Tl", "Tl", "Tl"], "positions_angstrom": [[-4.236, 8.496, 5.77], [-4.236, 12.744, 5.77], [-8.483, 12.744, 5.77], [0.012, 4.249, 5.77], [0.012, 8.496, 5.77], [-4.248, 10.618, 5.5], [-4.248, 14.866, 5.5], [-0.001, 2.123, 5.5], [-0.001, 6.371, 5.5], [-0.001, 10.618, 5.5], [-2.124, 10.621, 5.861], [-6.372, 10.621, 5.861], [2.124, 2.125, 5.861], [2.124, 6.373, 5.861], [-2.124, 6.373, 5.861], [-2.12, 8.494, 7.546], [-2.12, 12.741, 7.546], [-6.368, 12.741, 7.546], [2.127, 4.246, 7.546], [-2.12, 4.246, 7.546], [-4.248, 8.495, 7.765], [-4.248, 12.742, 7.765], [4.247, 4.247, 7.765], [-0.001, 4.247, 7.765], [-0.001, 8.495, 7.765], [-4.254, 10.619, 7.66], [-4.254, 14.867, 7.66], [-0.006, 2.124, 7.66], [-0.006, 6.371, 7.66], [-0.006, 10.619, 7.66], [-2.124, 10.619, 9.612], [-6.372, 10.619, 9.612], [2.124, 2.124, 9.612], [2.124, 6.372, 9.612], [-2.124, 6.372, 9.612], [-2.124, 8.496, 9.722], [-2.124, 12.743, 9.722], [-6.372, 12.743, 9.722], [2.124, 4.248, 9.722], [-2.124, 4.248, 9.722], [-4.248, 8.496, 9.832], [-4.248, 12.743, 9.832], [0.0, 0.0, 9.832], [0.0, 4.248, 9.832], [0.0, 8.496, 9.832], [-4.248, 10.613, 11.493], [-4.246, 14.88, 11.487], [-0.001, 2.107, 11.488], [0.002, 6.384, 11.494], [-4.247, 6.367, 11.48], [-2.126, 10.634, 11.723], [-6.37, 10.631, 11.728], [2.124, 2.137, 11.722], [2.124, 6.383, 11.73], [-2.121, 6.381, 11.722], [-2.116, 8.508, 11.79], [-2.126, 12.757, 11.795], [-6.376, 12.751, 11.79], [2.135, 4.263, 11.8], [-2.129, 4.253, 11.789], [-4.254, 8.49, 13.665], [-4.24, 12.757, 13.725], [4.251, 4.256, 13.632], [-0.0, 4.247, 13.73], [0.018, 8.516, 13.665], [-4.244, 10.632, 13.587], [-4.24, 14.872, 13.567], [0.001, 2.136, 13.573], [0.008, 6.373, 13.586], [-4.242, 6.38, 13.551], [-2.124, 10.659, 13.849], [-6.362, 10.62, 13.864], [2.13, 2.148, 13.843], [2.124, 6.389, 13.868], [-2.11, 6.366, 13.846], [-2.121, 8.513, 15.546], [-2.095, 12.752, 15.592], [-6.388, 12.761, 15.574], [2.152, 4.263, 15.572], [-2.127, 4.278, 15.597], [-4.243, 8.521, 15.722], [-4.23, 12.75, 15.826], [-8.49, 12.76, 15.674], [0.006, 4.282, 15.832], [0.017, 8.504, 15.724], [-4.219, 10.668, 15.645], [-4.261, 14.836, 15.63], [0.028, 2.192, 15.636], [-0.029, 6.372, 15.645], [0.008, 10.634, 15.615], [-2.869, 15.67, 18.213], [0.178, 16.792, 18.669], [-0.683, 13.277, 18.499], [-5.604, 18.181, 18.272], [-2.131, 19.088, 17.815], [-7.836, 20.594, 18.501], [-4.483, 21.298, 18.678], [-6.183, 27.273, 17.905], [-6.575, 23.644, 17.901], [-2.001, 16.632, 21.309], [-2.838, 13.416, 21.52], [0.473, 14.268, 21.419], [-4.272, 18.974, 21.302], [-5.297, 15.652, 20.744], [-6.702, 21.409, 21.465], [-3.253, 22.37, 21.479], [-9.113, 23.618, 20.865], [-5.828, 24.566, 21.031], [-3.298, 15.296, 24.146], [0.005, 16.24, 24.146], [-0.939, 12.936, 24.146], [-5.658, 17.655, 24.146], [-2.355, 18.599, 24.146], [-8.018, 20.015, 24.146], [-4.714, 20.959, 24.146], [-6.13, 26.623, 24.146], [-7.074, 23.319, 24.146], [-1.883, 16.712, 26.905], [-2.826, 13.408, 26.905], [0.477, 14.352, 26.905], [-4.242, 19.071, 26.905], [-5.186, 15.768, 26.905], [-6.602, 21.431, 26.905], [-3.298, 22.375, 26.905], [-8.962, 23.791, 26.905], [-5.658, 24.735, 26.905]]}, "work_of_adhesion_is_capped": "The calculated work to part is larger than the metal's own work of cohesion, so the work of adhesion is the latter. The work to part is the interface's, and a margin of under about 0.1 J/m² doesn't settle which would break first.", "run_times": ["search of a film's placings with PET-MAD (126 atoms): 80 s on 16 vCPUs (AMD EPYC).", "r²SCAN+rVV10 relaxation of a slab, 5 runs (36 to 126 atoms): 68 to 1,279 s each on 16 vCPUs (AMD EPYC, Intel Xeon)."]}